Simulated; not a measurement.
{"reaction": "SiH2I2 → SiH2I + I", "what": "Loss of I from diiodosilane as a radical, in the gas", "about": "Each species is calculated as one uncharged molecule in vacuum, in its lowest form found, whatever its form in a real solid, liquid or vapour. Molecules are chosen to fill series, and some have never been made.", "series": ["Loss of I from MH2I2 as a radical, in the gas", "Loss of X from SiH2X2 as a radical, in the gas", "Loss of I from SiIₙH₄₋ₙ as a radical, in the gas"], "method": {"program": "The DFT code, in Gaussian basis sets, with all electrons and scalar relativity (X2C).", "structures": "Shapes, conformers and spins were searched with the learned potential OrbMol-v2. The lowest few of each spin were then relaxed in PBE0-D3(BJ), which also gave the harmonic vibrations. That used x2c-TZVPPall on C and H, and the energies' basis on other atoms.", "energies": "Single points on those structures, each with a search for lower electronic states, in x2c-TZVPPall (quadruple zeta from K on) with added diffuse functions, and with no counterpoise correction. Open shells are unrestricted, and so is a singlet where that lowers it. Each species has the spin that is lowest in ωB97M-V, which is the main method. ωB97M(2) is a double hybrid.", "CCSD(T)": "On restricted Hartree–Fock orbitals, in x2c-TZVPPall, plus MP2's change on going to x2c-QZVPPall with added diffuse functions. Hf to Hg instead have cc-pwCVTZ-PP and cc-pwCVQZ-PP, with core potentials. The valence is correlated, with any shells just under it, and the rest is frozen. It isn't extrapolated to a complete basis.", "thermal_terms": "An ideal gas at 1 bar, of rigid rotors with PBE0-D3(BJ)'s unscaled harmonic vibrations. The entropy of modes under about 100 cm⁻¹ is damped by Grimme's formula. Only one conformer counts, so entropies and free energies of floppy molecules are rough. All the methods share these terms, and the spin–orbit shift.", "charges_and_bond_orders": "Intrinsic charges and spin populations come from the DFT code's own form of intrinsic atomic orbitals, and bond orders are Wiberg–Mayer indices in similar orbitals.", "spin_orbit_coupling": "Its shift is that of self-consistent two-component PBE0, in a triple-zeta basis with spin–orbit core potentials on heavy atoms. A light degenerate radical has its first-order lowering instead, and a free F, Cl or Br atom has its hydride's shift plus that lowering (an atom's from the DFT code's built-in PBE atom)."}, "check_against_measurements": "On 36 measured main-group bond enthalpies (nearly all to H, halogens or alkyls, and none of them to Ga or In), ωB97M-V is off by a mean of 10 kJ/mol (3.1%), and passes the marks that were set beforehand. Its changes between like molecules are 18% off, and 40 of the 40 clear ones have the right sign. The other methods' mean errors are PBE0-D3(BJ) 4.7% on 39, r²SCAN-D4 5.4% on 39, ωB97M(2) 3.3%, CCSD(T) 3.3% on 38. Cases that the two ωB97M functionals were probably fitted to don't count for those.", "check_of_the_search": "Of 139 random reactions that were searched again, with 2.5 times the effort and other random starts, 0 of 263 species and 2 of 32 saddles came out over 4 kJ/mol lower. The largest fall in a barrier was 41 kJ/mol (13%). The reaction enthalpies moved by a mean of 0.1 kJ/mol (0.04%). That leaves out 1 whose repeat hadn't ended.", "products_less_reactants": {"enthalpy_at_298_K_kJ_per_mol": {"ωB97M-V": 292.3, "PBE0-D3(BJ)": 292.8, "r²SCAN-D4": 284.9, "ωB97M(2)": 302.0, "CCSD(T)": 296.9}, "agreement": "The 5 values agree on its sign. They span 17 kJ/mol, or 6% of ωB97M-V's.", "its_parts_kJ_per_mol": {"ωB97M-V electronic energy": 329.1, "spin–orbit shift": -31.9, "PBE0-D3(BJ) zero-point energy": -7.8, "heating to 298 K": 2.9}, "PBE0-D3(BJ)_entropy_at_298_K_J_per_mol_K": 137, "ωB97M-V_Gibbs_energy_at_1_bar_kJ_per_mol": {"298 K": 251, "500 K": 223, "700 K": 194}, "D3(BJ)_dispersion's_part_of_PBE0's_value_kJ_per_mol": 7.8}, "the_broken_bond_in_PBE0-D3(BJ)": {"ligand": "I", "distances_Å": {"Si–I": 2.431}, "bond_order": 1.0, "relaxed_force_constant_N_per_m": 188, "ligand's_intrinsic_charge_e": -0.15, "ligand's_Bader_charge_e": -0.59, "electronic_energy_to_part_the_unrelaxed_fragments_kJ_per_mol": 329, "their_relaxation_afterwards_kJ_per_mol": {"the rest": 0, "the ligand": 0}}, "ceilings_on_the_rate": {"method": "A rough ceiling, as no path was searched: the equilibrium constant, times the rate at which the two products would rejoin if every collision of hard spheres 5 Å across did so, and at most kT/h. A barrier to rejoining, a change of spin or the need to line up makes the real rate lower, perhaps by powers of ten. It's the forward rate alone, in the high-pressure limit, so a small molecule at a reactor's pressure can be far slower, and a surface far faster. The rates aren't checked against measurements, and an error of 10 kJ/mol changes one 8-fold at 300 °C. The methods share their entropies, whose error can be tenfold too, and isn't in the spread.", "200 °C": {"log10_of_the_rate_per_s": {"ωB97M-V": -15.4, "PBE0-D3(BJ)": -15.4, "r²SCAN-D4": -14.5, "ωB97M(2)": -16.4, "CCSD(T)": -15.9}, "spread_across_methods_in_powers_of_ten": 1.9, "in_ωB97M-V": {"set_by": "the products' parting", "ΔH_kJ_per_mol": 292, "log10_of_the_prefactor_of_exp(−ΔH/RT)_per_s": 16.9}}, "300 °C": {"log10_of_the_rate_per_s": {"ωB97M-V": -9.7, "PBE0-D3(BJ)": -9.8, "r²SCAN-D4": -9.1, "ωB97M(2)": -10.6, "CCSD(T)": -10.2}, "spread_across_methods_in_powers_of_ten": 1.6, "in_ωB97M-V": {"set_by": "the products' parting", "ΔH_kJ_per_mol": 292, "log10_of_the_prefactor_of_exp(−ΔH/RT)_per_s": 16.9}}, "400 °C": {"log10_of_the_rate_per_s": {"ωB97M-V": -5.8, "PBE0-D3(BJ)": -5.8, "r²SCAN-D4": -5.2, "ωB97M(2)": -6.5, "CCSD(T)": -6.2}, "spread_across_methods_in_powers_of_ten": 1.3, "in_ωB97M-V": {"set_by": "the products' parting", "ΔH_kJ_per_mol": 292, "log10_of_the_prefactor_of_exp(−ΔH/RT)_per_s": 16.9}}}, "species": [{"species": "SiH2I2", "name": "diiodosilane", "formula": "H2I2Si", "spin": "singlet", "starts_relaxed": {"by the learned potential": 16, "by DFT, until clearly higher": 3}, "in_PBE0-D3(BJ)": {"bonds_to_the_centre": [{"ligand": "H", "count": 2, "distances_Å": {"Si–H": 1.477}, "bond_order": 0.91, "relaxed_force_constant_N_per_m": 291, "ligand's_intrinsic_charge_e": -0.1}, {"ligand": "I", "count": 2, "distances_Å": {"Si–I": 2.431}, "bond_order": 1.0, "relaxed_force_constant_N_per_m": 188, "ligand's_intrinsic_charge_e": -0.15}], "angles_degrees": {"H–Si–H": [112], "H–Si–I": [108], "I–Si–I": [112]}, "centre's_charge_e": {"intrinsic": 0.5, "Bader": 2.46}, "dipole_moment_D": 0.81, "highest_filled_level_eV": -7.76, "orbital_gap_eV": 6.26, "zero_point_energy_kJ_per_mol": 49.0, "entropy_at_298_K_J_per_mol_K": 326, "strongest_harmonic_infrared_bands_[cm⁻¹,km/mol]": [[402, 82], [789, 325], [922, 105], [2246, 54], [2265, 41]], "atoms_Å": "Si 0.000 0.000 0.000; H 1.064 -0.823 -0.610; H 0.408 1.413 0.136; I -0.463 -0.875 2.220; I -1.961 -0.096 -1.434"}}, {"species": "SiH2I", "name": "dihydridoiodosilicon", "formula": "H2ISi", "spin": "doublet", "⟨S²⟩_in_ωB97M-V": 0.752, "starts_relaxed": {"by the learned potential": 16, "by DFT, until clearly higher": 3}, "in_PBE0-D3(BJ)": {"bonds_to_the_centre": [{"ligand": "H", "count": 2, "distances_Å": {"Si–H": 1.487}, "bond_order": 0.95, "relaxed_force_constant_N_per_m": 276, "ligand's_intrinsic_charge_e": -0.09}, {"ligand": "I", "count": 1, "distances_Å": {"Si–I": 2.432}, "bond_order": 1.13, "relaxed_force_constant_N_per_m": 189, "ligand's_intrinsic_charge_e": -0.13}], "angles_degrees": {"H–Si–H": [111], "H–Si–I": [109]}, "centre's_charge_e": {"intrinsic": 0.32, "Bader": 1.86}, "centre's_intrinsic_spin_population": 0.86, "dipole_moment_D": 0.88, "highest_filled_level_eV": -6.43, "orbital_gap_eV": 3.42, "zero_point_energy_kJ_per_mol": 41.2, "entropy_at_298_K_J_per_mol_K": 282, "strongest_harmonic_infrared_bands_[cm⁻¹,km/mol]": [[366, 27], [651, 48], [901, 104], [2179, 64], [2219, 78]], "atoms_Å": "Si 0.000 0.000 0.000; H 1.218 0.729 0.442; H -0.746 0.792 -1.014; I 0.667 -2.118 -0.992"}}, {"species": "I", "name": "iodine atom", "formula": "I", "smiles": "[I]", "spin": "doublet", "⟨S²⟩_in_ωB97M-V": 0.753}], "run_times": ["search over shapes, conformers and spins, with the learned potential OrbMol-v2, 2 runs (4 to 5 atoms): 9 to 18 s each on 4 vCPUs (AMD EPYC, Intel Xeon).", "PBE0-D3(BJ) relaxations and vibrations, in the DFT code, 3 runs (1 to 5 atoms): 6 to 158 s each on 4 vCPUs (AMD EPYC).", "single points in four functionals, with PBE0's charges and bond orders, in the DFT code, 3 runs (1 to 5 atoms): 7 to 37 s each on 4 vCPUs (AMD EPYC).", "PBE0 single points without and with spin–orbit coupling, in the DFT code, 3 runs (1 to 5 atoms): 4 to 8 s each on 4 vCPUs (AMD EPYC).", "CCSD(T) in a triple-zeta basis, and MP2 in a quadruple-zeta one, in the DFT code (5 atoms): 12 s on 8 vCPUs (AMD EPYC).", "CCSD(T) in a triple-zeta basis, and MP2 in a quadruple-zeta one, in the DFT code, 2 runs (1 to 4 atoms): 5 to 13 s each on 4 vCPUs (AMD EPYC).", "PBE0-D3(BJ) single points of the two unrelaxed fragments, in the DFT code (4 atoms): 4 s on 4 vCPUs (AMD EPYC)."]}